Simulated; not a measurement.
{"formula": "LaAgIn2", "space_group": "Cmcm", "property": "relaxed structure and formation energy", "method": {"name": "r²SCAN", "program": "dft", "known_error": "On alloys and other crystals with few anions or none in our tests, it missed measured formation enthalpies by 0.05 eV per atom and volumes by 1.5% on average."}, "notes": ["A learned potential took the relaxation's first steps, and DFT finished it. No distortion of lower symmetry was looked for, except any that an order of spins or orbitals brings, so the crystal may be unstable against one.", "The hull is built from a list of measured and predicted phases of these elements, in the same method. Most of those were relaxed by a learned potential and then loosely by DFT, which in a few left the potential's cell as it was.", "In our tests the cohesive energies of 22 transition metals missed by 0.4 eV per atom on average, and a compound carries its elements' errors in proportion.", "The states at the Fermi level are averaged over about 0.1 eV.", "The formation energy is relative to double hcp La, fcc Ag and tetragonal In.", "Our list of phases has no other structure of this formula, so none was compared."], "structure": {"cell": {"a": 4.894, "b": 11.235, "c": 7.322}, "sites": [["La", "4c", 0, 0.0925, 0.25], ["Ag", "4c", 0, 0.7998, 0.25], ["In", "8f", 0, 0.3733, 0.05]], "relaxed_in": "r²SCAN", "before_relaxation": {"source": "a calculated one from the Alexandria database", "space_group": "Cmcm", "cell": {"a": 4.924, "b": 11.261, "c": 7.355}, "sites": [["La", "4c", 0, 0.0921, 0.25], ["Ag", "4c", 0, 0.8009, 0.25], ["In", "8f", 0, 0.3729, 0.0492]]}}, "values": {"formation_energy_eV_per_atom": -0.512, "energy_above_hull_meV_per_atom": 1, "cohesive_energy_eV_per_atom": 3.41, "band_gap_eV": 0.0, "states_at_fermi_level_per_eV_per_atom": 0.52, "unenhanced_sommerfeld_coefficient_mJ_per_K2_per_mol_of_atoms": 1.22, "density_g_per_cm3": 7.86, "volume_Å3_per_atom": 25.16, "magnetic_order": "none", "dimensions_of_bonding": 3, "is_polar": false, "nearest_neighbours_Å": {"Ag–In": 2.93, "In–In": 2.93, "La–Ag": 3.29}, "neighbours": {"La": "5 Ag (1 at 3.29, 2 at 3.38 and 2 at 3.86 Å) and 10 In (4 at 3.31, 2 at 3.48 and 4 at 3.77 Å)", "Ag": "6 In (2 at 2.93 and 4 at 2.97 Å) and 5 La (1 at 3.29, 2 at 3.38 and 2 at 3.86 Å)", "In": "2 In at 2.93 and 2.94 Å, 3 Ag (1 at 2.93 and 2 at 2.97 Å) and 5 La (2 at 3.31, 1 at 3.48 and 2 at 3.77 Å)"}, "lowest_mixture_of_other_formulas": [{"formula": "La3Ag4In7", "space_group": "C2/m", "share_of_atoms": 0.7, "formation_energy_eV_per_atom": -0.469, "structure_is_from": "Alexandria"}, {"formula": "La3Ag2In4", "space_group": "C2/m", "share_of_atoms": 0.225, "formation_energy_eV_per_atom": -0.597, "structure_is_from": "Alexandria"}, {"formula": "LaIn2", "space_group": "Imma", "share_of_atoms": 0.075, "formation_energy_eV_per_atom": -0.67, "structure_is_from": "the Materials Project"}], "energy_above_that_mixture_meV_per_atom": 1}, "notes_on_the_results": {"notes": ["The relaxed crystal is itself among the listed phases, one from Alexandria.", "No lower state came from starting with parallel or opposed spins."]}, "run_times": {"relaxation_and_ground_state": ["The learned potential PET-MAD, first guess at the structure, which DFT may not use (8 atoms): 13 s on 4 vCPUs (AMD EPYC).", "r²SCAN single point, 7 runs (8 atoms): from 9 s (192 k-points, light settings) to 2.1 min (192 k-points, spin-polarised, light settings) on 4 vCPUs, summing to 5.1 min.", "r²SCAN single point, 4 runs (16 atoms, 96 k-points, spin-polarised, light settings): 21 to 41 s each on 16 vCPUs (AMD EPYC), summing to 2.0 min.", "r²SCAN relaxation (8 atoms, 192 k-points, 6 steps): 16 s on 16 vCPUs (AMD EPYC).", "r²SCAN single point with band energies (8 atoms, 240 k-points, bands at 208 k-points): 19 s on 16 vCPUs (Intel Xeon).", "Together these used 63 vCPU-minutes."]}}